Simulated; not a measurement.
{"formula": "Fe3CoRh12", "space_group": "P4/mmm", "property": "relaxed structure and formation energy", "method": {"name": "r²SCAN", "program": "dft", "known_error": "On magnetic metals in our tests, it missed measured formation enthalpies by 0.08 eV per atom and volumes by 2% on average. Its competing phases and elements may have used any of our builds. Put on one zero, their energies agreed within 0.13 meV per atom in nine of ten, but about one magnetic run in fifty ended in another state."}, "notes": ["A learned potential took the relaxation's first steps, and DFT finished it. No distortion of lower symmetry was looked for, except any that an order of spins or orbitals brings, so the crystal may be unstable against one.", "The hull is built from a list of measured and predicted phases of these elements, in the same method. Most of those were relaxed by a learned potential and then loosely by DFT, which in a few left the potential's cell as it was.", "In our tests the cohesive energies of 22 transition metals missed by 0.4 eV per atom on average, and a compound carries its elements' errors in proportion.", "The states at the Fermi level are averaged over about 0.1 eV.", "A label such as Fe1 counts that element's sites, in the structure's order.", "The formation energy is relative to ferromagnetic bcc Fe, ferromagnetic fcc Co (lower in r²SCAN than its usual form) and fcc Rh.", "Our list of phases has no other structure of this formula, so none was compared.", "r²SCAN puts the magnetic metals Cr, Fe and Co too low in energy beside many of their compounds, so one that has been made can seem unstable, most of all where that element is among its competing phases. In our tests, the formation energies of CoSb, Co₂P, Zr₂Co, HfCo₂, FeGe, FeSi and Cr₃Si lay about 0.1 to 0.2 eV per atom above measured ones, but those of Pt's alloys with Cr or Fe (CrPt₃, FePt, FePt₃ and Fe₃Pt) lay about as far below.", "r²SCAN can give a metal moments that are too large, or that the real one lacks, and can choose the wrong order."], "caution": "Some of these results are doubtful; see the notes after them.", "structure": {"cell": {"a": 3.774, "c": 15.071}, "sites": [["Fe", "1a", 0, 0, 0], ["Fe", "2g", 0, 0, 0.2501], ["Co", "1b", 0, 0, 0.5], ["Rh", "1c", 0.5, 0.5, 0], ["Rh", "1d", 0.5, 0.5, 0.5], ["Rh", "2h", 0.5, 0.5, 0.25], ["Rh", "4i", 0, 0.5, 0.1252], ["Rh", "4i", 0, 0.5, 0.3764]], "relaxed_in": "r²SCAN", "before_relaxation": {"source": "a calculated one from the Alexandria database", "space_group": "P4/mmm", "cell": {"a": 3.806, "c": 15.201}, "sites": [["Fe", "1a", 0, 0, 0], ["Fe", "2g", 0, 0, 0.2499], ["Co", "1b", 0, 0, 0.5], ["Rh", "1c", 0.5, 0.5, 0], ["Rh", "1d", 0.5, 0.5, 0.5], ["Rh", "2h", 0.5, 0.5, 0.2508], ["Rh", "4i", 0, 0.5, 0.1254], ["Rh", "4i", 0, 0.5, 0.3765]]}}, "values": {"formation_energy_eV_per_atom": -0.072, "energy_above_hull_meV_per_atom": 24, "cohesive_energy_eV_per_atom": 5.32, "band_gap_eV": 0.0, "states_at_fermi_level_per_eV_per_atom": 0.79, "unenhanced_sommerfeld_coefficient_mJ_per_K2_per_mol_of_atoms": 1.86, "density_g_per_cm3": 11.3, "volume_Å3_per_atom": 13.42, "magnetic_order": "ferrimagnetic", "kind_of_order_is_decided_in_this_method": false, "net_moment_μB_per_formula_unit": 8.03, "dimensions_of_bonding": 3, "is_polar": false, "nearest_neighbours_Å": {"Co–Rh": 2.65, "Rh–Rh": 2.65, "Fe–Rh": 2.67}, "neighbours": {"Fe1 and Fe2": "12 Rh at 2.67 to 2.68 Å [cuboctahedron]", "Co": "12 Rh (8 at 2.65 and 4 at 2.67 Å) [cuboctahedron]", "Rh1, Rh3 and Rh4": "8 Rh at 2.66 to 2.68 Å and 4 Fe at 2.67 Å [cuboctahedron]", "Rh2": "8 Rh at 2.65 Å and 4 Co at 2.67 Å [cuboctahedron]", "Rh5": "2 Co at 2.65 Å, 8 Rh (2 at 2.65, 4 at 2.67 and 2 at 2.68 Å) and 2 Fe at 2.68 Å [cuboctahedron]"}, "shortest_distances_of_other_pairs_Å": {"Fe–Co": 3.77, "Fe–Fe": 3.77, "Co–Co": 3.77}, "lowest_mixture_of_other_formulas": [{"formula": "FeRh7", "space_group": "Fm-3m", "share_of_atoms": 0.679, "formation_energy_eV_per_atom": -0.065, "structure_is_from": "Alexandria"}, {"formula": "FeRh", "space_group": "Pm-3m", "share_of_atoms": 0.205, "formation_energy_eV_per_atom": -0.235, "structure_is_from": "the Materials Project"}, {"formula": "Co7Rh6", "space_group": "R-3m", "share_of_atoms": 0.116, "formation_energy_eV_per_atom": -0.029, "structure_is_from": "our own calculations"}], "energy_above_that_mixture_meV_per_atom": 24}, "notes_on_the_results": {"notes": ["The magnetic order is undecided, since the lowest states are too close to rank with confidence."]}, "run_times": {"relaxation_and_ground_state": ["The learned potential PET-OMat, first guess at the structure, which DFT may not use (16 atoms): 7 s on 4 vCPUs (Intel Xeon).", "r²SCAN single point, 9 runs (16 atoms): from 26 s (50 k-points, spin-polarised) to 2.0 min (196 k-points, spin-polarised, light settings) on 4 vCPUs (Intel Xeon), summing to 9.2 min.", "r²SCAN single point, 11 runs (spin-polarised): from 14 s (16 atoms, 256 k-points, light settings) to 1.9 min (32 atoms, 128 k-points, light settings) on 16 vCPUs (Intel Xeon), summing to 11 min.", "r²SCAN relaxation, 3 runs (16 atoms, spin-polarised): from 39 s (196 k-points, 6 steps) to 56 s (196 k-points, 5 steps) on 16 vCPUs (Intel Xeon), summing to 2.5 min.", "r²SCAN single point with band energies (16 atoms, 972 k-points, bands at 123 k-points, spin-polarised): 90 s on 16 vCPUs (Intel Xeon).", "Together these used 4.5 vCPU-hours."]}}